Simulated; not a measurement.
{"formula": "CaAlF5", "space_group": "Immm", "property": "Bader charges", "method": {"name": "r²SCAN, with Bader's analysis of the density", "program": "our DFT code", "known_error": "In our tests on over 100 crystals, our DFT code's and VASP's mean charges of an element differed by 0.01 e in the median, and by about 0.3 e at most, in perchlorates, where our DFT code's match a calculation with all the electrons."}, "notes": ["A Bader charge is not an oxidation state: in a salt it's usually smaller, and in an alloy it also counts how the atoms share the space.", "Our own script averages the atoms' charges, and gives any maximum of the density on a bond between two like atoms of a non-metal or metalloid to those atoms.", "The remaining notes are on the crystal's structure and ground state.", "The gap of a halide in r²SCAN is typically 25 to 35% too narrow, by our tests."], "values": {"mean_charges_e": {"Ca": 1.72, "Al": 2.65, "F": -0.87}, "mean_basin_volumes_Å3": {"Ca": 11.9, "Al": 3.0, "F": 15.7}}, "structure": {"cell": {"a": 3.684, "b": 6.4, "c": 7.917}, "sites": [["Ca", "2a", 0, 0, 0], ["Al", "2c", 0.5, 0.5, 0], ["F", "2d", 0.5, 0, 0.5], ["F", "4h", 0, 0.2843, 0.5], ["F", "4i", 0, 0, 0.2771]], "relaxed_in": "r²SCAN", "starting_structure": "a calculated one from the Alexandria database"}, "ground_state": {"method": "r²SCAN", "program": "our DFT code", "energy_above_hull_meV_per_atom": 16, "magnetic_order": "none"}, "notes_on_the_results": {"notes": ["The remaining notes are on the crystal's structure and ground state.", "Another structure of this formula, a measured one (COD 1000300) in space group C2/c, lies 11 meV per atom below the crystal."]}, "run_times": {"this_property": ["Our DFT code, r²SCAN single point with Bader charges (7 atoms, 432 k-points): 9 s on 4 vCPUs (AMD EPYC)."]}}